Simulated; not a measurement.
{"formula": "Np2O3Cl4", "space_group": "P-1", "property": "band gap", "method": {"name": "HSE06, without phonons or spin–orbit coupling", "program": "dft", "known_error": "We have no test on such magnets, and in our tests on four magnetic dioxides of actinides HSE06 missed the measured gap by 0.3 eV on average."}, "notes": ["Whether the gap is direct is judged in the zone of the magnetic cell, which is twice as large as the crystal's primitive cell and folds its bands.", "Spin–orbit coupling, which is left out, splits a partly filled f shell, and may change this gap markedly.", "The remaining notes are on the crystal's structure and ground state.", "A partly filled 5f shell has several states in r²SCAN, and a calculation can end in one that is up to 0.1 eV per atom above the lowest, with another gap and another ranking of the magnetic orders.", "The ground state's moments on neptunium are the spins alone, without the orbital moments that spin–orbit coupling brings. The real moments on neptunium, and their order, may be quite different, or they may vanish.", "r²SCAN puts the filled 5f levels of neptunium too high and the empty ones too low, so the real gap may be much wider than r²SCAN's, as it was by 1.5 to 2 eV in our tests of three dioxides.", "r²SCAN+rVV10 can choose the wrong magnetic order, or give one to a crystal that really has none."], "caution": "The crystal's structure or ground state is in some doubt; see the notes after the results.", "structure": {"cell": {"a": 4.044, "b": 7.304, "c": 6.826, "alpha": 108.06, "beta": 82.89, "gamma": 95.24}, "sites": [["Np", "2i", 0.0265, 0.1931, 0.8324], ["O", "1a", 0, 0, 0], ["O", "2i", 0.4826, 0.7792, 0.1408], ["Cl", "2i", 0.0502, 0.5503, 0.7818], ["Cl", "2i", 0.2409, 0.1549, 0.4283]], "relaxed_in": "r²SCAN+rVV10", "starting_structure": "a calculated one from the Alexandria database"}, "values": {"band_gap_eV": 2.41, "gap_type": "indirect", "least_direct_gap_eV": 2.53, "band_gap_with_spin_orbit_eV": null}, "ground_state": {"method": "r²SCAN+rVV10", "program": "dft", "energy_above_hull_meV_per_atom": 61, "band_gap_eV": 1.1, "band_gap_with_spin_orbit_eV": 0.81, "magnetic_order": "antiferromagnetic"}, "notes_on_the_results": {"notes": ["HSE06 with spin–orbit coupling isn't set up here for magnets. The change that the coupling makes in r²SCAN+rVV10 would leave a gap of 2.12 eV, but what it does to this partly filled shell there needn't hold in HSE06.", "The remaining notes are on the crystal's structure and ground state.", "The crystal's relaxation moved far from the starting structure.", "The crystal's strongest bonds, judged by their lengths, formed layers before its relaxation, and now form a three-dimensional network."]}, "run_times": {"this_property": ["HSE06 single point with band energies, 2 runs (18 atoms, 3×3×3 k-mesh, bands at 8 k-points, spin-polarised): 20 to 21 min each on 16 vCPUs (Intel Xeon).", "PBEsol+U single point, 2 runs (18 atoms, 8 k-points, spin-polarised): 32 to 47 s each on 4 vCPUs (Intel Xeon).", "PBEsol+U search for the lowest filling of the orbitals (18 atoms, 8 k-points, spin-polarised, light settings): 2.3 min on 4 vCPUs (Intel Xeon).", "Together these used 11 vCPU-hours."]}}